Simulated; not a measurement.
{"formula": "Sn3Sb", "space_group": "C222", "property": "Bader charges", "method": {"name": "r²SCAN+rVV10, with Bader's analysis of the density", "program": "our DFT code", "known_error": "In our tests on over 100 crystals, our DFT code's and VASP's mean charges of an element differed by 0.01 e in the median, and by about 0.3 e at most, in perchlorates, where our DFT code's match a calculation with all the electrons."}, "notes": ["Sites are numbered by element in the order of the structure's list, and are given only where an element's atoms differ by 0.05 e or more.", "A Bader charge is not an oxidation state: in a salt it's usually smaller, and in an alloy it also counts how the atoms share the space.", "Our own script averages the atoms' charges, and gives any maximum of the density on a bond between two like atoms of a non-metal or metalloid to those atoms.", "Electrons between the atoms, as in an electride, count as an atom's unless the density has a maximum there.", "The values leave out spin–orbit coupling."], "values": {"mean_charges_e": {"Sn": 0.07, "Sb": -0.22}, "charges_of_unlike_sites_e": {"Sn1": -0.03, "Sn2": 0.12}, "mean_basin_volumes_Å3": {"Sn": 26.8, "Sb": 29.7}}, "structure": {"cell": {"a": 3.163, "b": 8.358, "c": 8.338}, "sites": [["Sn", "2a", 0, 0, 0], ["Sn", "4k", 0.25, 0.25, 0.2466], ["Sb", "2c", 0.5, 0, 0.5]], "relaxed_in": "r²SCAN+rVV10", "starting_structure": "a calculated one from the Alexandria database"}, "ground_state": {"method": "r²SCAN+rVV10", "program": "our DFT code", "energy_above_hull_meV_per_atom": 83, "magnetic_order": "none"}, "run_times": {"this_property": ["Our DFT code, r²SCAN+rVV10 single point with Bader charges (4 atoms, 1,920 k-points): 22 s on 16 vCPUs (Intel Xeon)."]}}